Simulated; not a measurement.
{"formula": "SrZn2F6", "space_group": "P-31m", "property": "large polarons", "method": {"name": "r²SCAN, by Fröhlich's model and Feynman's solution of it, from the band masses, the Born charges and the vibrations at Γ", "program": "dft", "known_error": "In our tests on six simple semiconductors and halides, the electrons' coupling lay within 20% of the value that follows from measurements in five (listed by Devreese, arXiv:cond-mat/0004497) and was half of it in CuCl (whose measured phonon we took from memory), and holes, edges of d or f bands and compounds of Pb, Bi or Po weren't tested."}, "notes": ["Masses are in electron masses, at the polar phonons' energy from each band edge, and α is the Fröhlich coupling. The model leaves out short-range forces, which can trap a carrier whatever its α.", "Here k is in the reciprocal vectors of the cell that is given.", "The remaining notes are on the crystal's structure and ground state.", "The gap of a halide in r²SCAN is typically 25 to 35% too narrow, by our tests."], "values": {"electron_frohlich_coupling": 4.36, "electron_polaron_binding_meV": 198, "electron_polaron_mass_m_e": 1.6, "hole_frohlich_coupling": 14.9, "hole_polaron_binding_meV": null, "hole_polaron_mass_m_e": null, "mean_longitudinal_polar_phonon_meV": 43}, "structure": {"cell": {"a": 5.308, "c": 5.215}, "sites": [["Sr", "1a", 0, 0, 0], ["Zn", "2d", "1/3", "2/3", 0.5], ["F", "6k", 0.3648, 0, 0.2853]], "relaxed_in": "r²SCAN", "starting_structure": "a calculated one from the Alexandria database"}, "ground_state": {"method": "r²SCAN", "program": "dft", "energy_above_hull_meV_per_atom": 13, "magnetic_order": "none"}, "notes_on_the_results": {"notes": ["ε∞ is 2.18 and ε₀ is 7.44, and 1/ε∞ − 1/ε₀, as a mean over directions, is 0.324. The longitudinal polar modes that screen most lie between 19 and 57 meV. One mean stands for them only roughly.", "Electrons, at Γ: the conductivity mass is 0.53, and α uses ⟨√m⟩² = 0.53. Summed over the polar modes, α is 4.36, and with a mean phonon of 43 meV the length √(ħ/2mω) is 13.0 Å. The polaron is bound by 198 meV, and its mass is 1.6.", "Holes, at a point near k = (0.66, −0.33, 0.09): the conductivity mass is 5.4, and α uses ⟨√m⟩² = 6.0. Summed over the polar modes, α is 14.88, and with a mean phonon of 42 meV the length √(ħ/2mω) is 3.9 Å. The polaron is bound by 1110 meV, and its mass is 6400. With the band's anisotropy, the coupling is taken to add to the polaron's mass as α = 16.40 would in a round band. By direction and band, the masses run from about 4.1 to 18 or more, so one mass stands for them only roughly. The polaron's binding and mass count as no value, since so strongly coupled a carrier may well trap itself and hop, which a large polaron's model doesn't describe. Another valley at A, 0.10 eV further from the gap, is left out."]}, "run_times": {"this_property": ["r²SCAN DFPT Γ-point phonons, permittivity and Born charges with their ground state (9 atoms, 81 k-points, further k-points of its own for the field's response): 15 s on 16 vCPUs (AMD EPYC).", "r²SCAN single point with band energies, 5 runs (9 atoms, 81 k-points): from 5 s (bands at 3 k-points) to 18 s (bands at 197 k-points) on 4 vCPUs (AMD EPYC), summing to 45 s.", "Together these used 7.0 vCPU-minutes."]}}